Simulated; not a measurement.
{"formula": "Ti2Cr2C3", "space_group": "C2/m", "property": "magnetic moments under pressure", "method": {"name": "r²SCAN, from cells of slightly less and more volume with the shape and atoms relaxed, at 0 K", "program": "dft", "known_error": "In our tests of r²SCAN on three strongly magnetic metals, the net moment's fall with pressure was within 12% of the measured one in two of them, but three times too small in YFe₂, and in 29 crystals whose d ln m/d ln V was 1 or more, another meta-GGA found no magnetic order in half, and typically differed by a factor of two in the rest."}, "notes": ["The remaining notes are on the crystal's structure and ground state.", "r²SCAN puts the magnetic metals Cr, Fe and Co too low in energy beside many of their compounds, so one that has been made can seem unstable, most of all where that element is among its competing phases.", "r²SCAN can give a metal moments that are too large, or that the real one lacks, and can choose the wrong order."], "caution": "The crystal's structure or ground state is in some doubt; see the notes after the results.", "values": {"log_moment_slope_with_log_volume": 3.35, "hydrostatic_bulk_modulus_GPa": 196}, "structure": {"cell": {"a": 10.034, "b": 2.995, "c": 5.098, "beta": 106.27}, "sites": [["Ti", "4i", 0.382, 0, 0.1383], ["Cr", "4i", 0.1477, 0, 0.3466], ["C", "2a", 0, 0, 0], ["C", "4i", 0.2438, 0, 0.7428]], "relaxed_in": "r²SCAN", "starting_structure": "a calculated one, made by putting other elements into a structure from the Materials Project or the Crystallography Open Database and relaxing it with the learned potential PET-OMat"}, "ground_state": {"method": "r²SCAN", "program": "dft", "energy_above_hull_meV_per_atom": 27, "magnetic_order": "antiferromagnetic"}, "notes_on_the_results": {"notes": ["With 2% less and more volume (steps of 0.02 in ln V), and the shape and atoms relaxed, in the same magnetic order, the pressure changes by +4.11 and −3.74 GPa, which is a bulk modulus of 196 GPa. Each 1% of volume changes a by 0.33%, b by 0.33% and c by 0.36%, and the angles too.", "The integral of the spin density's size, which is 0.45 μB per atom, changes by −6.65% when squeezed and by +6.76% when stretched, so d ln m/d ln V is 3.35.", "The remaining notes are on the crystal's structure and ground state.", "In its magnetic order, a distortion strains the crystal by up to 0.2%, which is averaged out in the structure that is given."]}, "run_times": {"this_property": ["r²SCAN relaxation in a fixed cell, 9 runs (14 atoms, 630 k-points, spin-polarised): from 41 s (2 steps) to 90 s (5 steps) on 16 vCPUs (AMD EPYC), summing to 9.6 min."]}}